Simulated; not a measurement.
{"subject": "Diffusion of one Ge adatom on Fe(100)", "series": ["Adatoms on Fe(100), in which the adatom changes", "Ge adatoms on metals' bcc (100) faces, in which the substrate's metal changes"], "method": {"RPBE": "Plane-wave PAW in the DFT code, with a cutoff of 420 eV (the middle of a smooth one), 3 × 3 k-points centred on Γ, Gaussian smearing of 0.15 eV extrapolated to zero, and a dipole correction. Spin is collinear, with a free moment. Each site and saddle is converged to 0.03 eV/Å on DFT's own forces, and each saddle's DFT curvature along its path is negative or nearly zero, unless a doubt says otherwise. Forces had an SCF tolerance of 1e-6 eV an atom, which is looser than the default. Each energy had the default, and the program's search for lower electronic states. In a magnetic slab that search keeps the order of the slab's moments.", "r²SCAN+rVV10": "Converged in the same way at its own lattice constant (-0.2%), with a cutoff of 510 eV. Its points began at RPBE's, and it had no search of its own for other sites or paths.", "search": "The learned potential PET-OMat-S v1.0.0, corrected to this case's 20 RPBE points, proposed the structures. From 5 unlike places it found 1 site and traced 1 path between sites, and 2 exchanges with one surface atom, of which DFT followed the lowest if it came within about 0.6 eV of the hops. Every energy here is DFT's, but which sites a saddle joins, and the stability of each point in other directions, rest on that corrected potential.", "left_out": "The energies have no zero-point or thermal part, and no spin–orbit coupling. The cell is neutral, and the surface has no defects but those named."}, "known_errors": ["Against 87 measured barriers on flat faces, mostly of metals, r²SCAN+rVV10's median error is 26% (0.08 eV), more often too high than too low, which misses our mark of 20%. Between cases that share an adatom or a substrate and differ by over 0.1 eV, it has the right order in 169 of 186 pairs, with a mean error of 47% of the mean difference. The measurements have errors too, and those of different laboratories sometimes differ severalfold. On the 67 that all three have, the median errors are 25% in r²SCAN+rVV10, 26% in PBEsol and 19% in RPBE.", "Against 26 measured adsorption energies of metal atoms, nearly all on metals, r²SCAN+rVV10's median error is 26% (0.53 eV; always guessing the measured median gives 15%), and it binds too strongly in 21. That misses our mark of 10%.", "A harder search from other starts, begun on another potential, was made for 24 random cases of this sort. It changed none of 31 barriers by over 0.03 eV, and 2 more had a value in only one of the searches. Rearranged structures are only met by chance, and it met one over 0.1 eV below the usual search's lowest in 1 of those cases. In one its lowest site was 1.6 eV (20%) higher.", "In 15 random cases on flat metals, two more layers with a finer k-mesh and more vacuum changed barriers by a mean of 0.01 eV (2% of their mean size) and at most 0.03 eV, and adsorption energies by a mean of 0.04 eV (1% or less of their mean size) and at most 0.14 eV. In 1 case the larger cell gave no barrier. In one more the two cells' lowest sites were unlike structures, 2.8 eV apart.", "In 11 random cases on flat metals, a wider cell changed barriers by a mean of 0.01 eV (3% of their mean size) and at most 0.07 eV, and adsorption energies by a mean of 0.04 eV (1% of their mean size) and at most 0.11 eV. In one more the two cells' lowest sites were unlike structures, 1.1 eV apart."], "meanings": "An adsorption energy is from the clean slab and the free atom, and is negative where the atom binds. A barrier for hopping is the highest saddle on the lowest route that was found from the adatom's lowest site to a copy of it, less that site's energy. A structure counts as rearranged, and not as a site, if an atom of the slab has left its place, or if the adatom lies over 2 Å below where it would touch the slab from above (by covalent radii). In an exchange the adatom takes a surface atom's place, and that atom becomes the adatom. Its barrier also counts from the lowest site.", "energies_eV": {"barrier for hopping, in the easiest direction": {"RPBE": 0.906, "r²SCAN+rVV10": 1.268}, "barrier for exchange with a surface atom": {"RPBE": 0.827, "r²SCAN+rVV10": 1.209}, "adsorption energy": {"RPBE": -4.448, "r²SCAN+rVV10": -5.22}}, "rates_per_second": {"about": "At 25, 100, 250 and 400 °C, for crossing one copy of that saddle from the site that its barrier counts from, by transition-state theory with no tunnelling or recrossing. Every method takes RPBE's prefactors, which treat the adatom alone, on a held slab, as a quantum harmonic oscillator. The prefactors haven't been checked against measurements, and an error of 0.1 eV in a barrier changes a rate 49-fold at 25 °C and 5.6-fold at 400 °C.", "hopping, in the easiest direction": {"prefactor": "3.4e12, 3.4e12, 3.4e12, 3.4e12 (from vibrations of 4.3, 4.3 and 4.4 THz at the site, and 4.1 and 6.0 THz across the saddle)", "RPBE": "1.6e-3, 2.0e0, 6.3e3, 5.5e5", "r²SCAN+rVV10": "1.2e-9, 2.5e-5, 2.0e0, 1.1e3"}, "exchange with a surface atom": {"prefactor": "3.4e12, 3.4e12, 3.4e12, 3.4e12 (assumed to be that for hopping in the easiest direction, so these rates may be tenfold off or more)", "RPBE": "3.5e-2, 2.3e1, 3.6e4, 2.2e6", "r²SCAN+rVV10": "1.2e-8, 1.6e-4, 7.6e0, 3.0e3"}}, "routes_in_RPBE": {"barrier for hopping, in the easiest direction": "Routes of this height span the whole plane. On the corrected potential one of them has 1 move, of 2.9 Å, and advances by (0.0, -2.9) Å.", "barrier for exchange with a surface atom": "On the corrected potential the Fe atom that is pushed out ends 4.1 Å from where the adatom was."}, "sites_and_saddles_in_RPBE": {"lowest site": {"place": "a fourfold hollow", "nearest_neighbours_A": "4 Fe at 2.47, 1 Fe at 2.69", "height_over_the_clean_slab's_outermost_atom_A": 1.29, "most_displaced_atom_of_the_slab": "Fe, by 0.10 Å", "adatom's_Bader_charge_e": -0.37, "adatom's_Hirshfeld_moment_muB_along_the_top_layer's": -0.19, "change_in_the_work_function_eV": 0.23, "atoms_around_the_adatom_A": "Ge 0.00 0.00 0.00; Fe 1.50 1.50 -1.27; Fe 1.50 -1.50 -1.27; Fe -1.50 -1.50 -1.27; Fe -1.50 1.50 -1.27; Fe 0.00 0.00 -2.69; Fe 0.00 2.87 -2.70; Fe -2.87 0.00 -2.70; Fe 2.87 0.00 -2.70; Fe 0.00 -2.87 -2.70"}, "saddle of the hop": {"energy_over_the_lowest_site_eV": 0.906, "place": "a bridge", "nearest_neighbours_A": "2 Fe at 2.31", "height_over_the_clean_slab's_outermost_atom_A": 1.21, "most_displaced_atom_of_the_slab": "Fe, by 0.52 Å", "adatom's_Bader_charge_e": -0.21, "adatom's_Hirshfeld_moment_muB_along_the_top_layer's": -0.2, "change_in_the_work_function_eV": 0.2, "adatom's_rough_share_of_the_motion_along_the_path": 0.91, "atoms_around_the_adatom_A": "Ge 0.00 0.00 0.00; Fe 1.95 0.00 -1.22; Fe -1.95 0.00 -1.22; Fe 0.00 -1.35 -2.54; Fe 0.00 1.35 -2.54; Fe -1.47 -2.72 -1.18; Fe 1.47 -2.72 -1.18; Fe -1.47 2.72 -1.18; Fe 1.47 2.72 -1.18"}, "saddle of the exchange": {"energy_over_the_lowest_site_eV": 0.827, "nearest_neighbours_A": "2 Fe at 2.41, 2 Fe at 2.53, 2 Fe at 2.85", "height_over_the_clean_slab's_outermost_atom_A": 0.58, "most_displaced_atom_of_the_slab": "Fe, by 1.81 Å, with its neighbours 1 Fe at 2.39, 1 Fe at 2.40, 1 Ge at 2.41, 1 Fe at 2.43, 1 Fe at 2.56 Å", "adatom's_Bader_charge_e": -0.31, "adatom's_Hirshfeld_moment_muB_along_the_top_layer's": -0.11, "change_in_the_work_function_eV": 0.12, "adatom's_rough_share_of_the_motion_along_the_path": 0.53, "atoms_around_the_adatom_A": "Ge 0.00 0.00 0.00; Fe -1.68 -1.68 0.35; Fe 0.86 0.86 -2.08; Fe -0.62 2.38 -0.59; Fe 2.38 -0.62 -0.59; Fe 0.77 -1.97 -1.90; Fe -1.97 0.77 -1.90; Fe 2.19 2.20 -0.60; Fe -2.03 -2.02 -2.03; Fe -0.59 -0.59 -3.51; Fe -0.60 -3.62 -0.54; Fe -3.62 -0.60 -0.54; Fe -3.45 2.26 -0.61; Fe 2.26 -3.45 -0.61; Fe 2.26 -0.61 -3.48; Fe -0.61 2.26 -3.48"}, "end of the exchange": {"nearest_neighbours_A": "1 Fe at 2.44, 1 Fe at 2.48, 2 Fe at 2.57, 1 Fe at 2.62, 2 Fe at 2.79, 2 Fe at 2.92", "height_over_the_clean_slab's_outermost_atom_A": 0.13, "most_displaced_atom_of_the_slab": "Fe, by 2.43 Å, with its neighbours 3 Fe at 2.39, 1 Ge at 2.44, 1 Fe at 2.77 Å", "place": "in the place of the atom that it pushed out", "adatom's_Bader_charge_e": -0.31, "adatom's_Hirshfeld_moment_muB_along_the_top_layer's": -0.08, "change_in_the_work_function_eV": -0.02, "atoms_around_the_adatom_A": "Ge 0.00 0.00 0.00; Fe -1.50 -1.50 1.21; Fe 1.38 1.38 -1.54; Fe 1.38 -1.50 -1.57; Fe -1.50 1.38 -1.57; Fe -1.49 -1.48 -1.56; Fe 2.78 -0.09 -0.15; Fe -0.09 2.78 -0.15; Fe -0.09 -2.91 -0.10; Fe -2.91 -0.09 -0.10; Fe -0.06 -0.06 -3.02; Fe 2.83 2.83 -0.17; Fe 2.81 -2.93 -0.17; Fe -2.93 2.81 -0.17; Fe -2.92 -2.92 -0.09; Fe 2.80 -0.06 -3.03; Fe -0.06 2.80 -3.03"}}, "clean_surface": {"work_function_eV": {"RPBE": 3.71, "r²SCAN+rVV10": 3.82}, "top_layer's_d_band_centre_from_the_Fermi_level_eV": {"RPBE": {"Fe": -1.15}}, "largest_Hirshfeld_moment_of_an_atom_muB": {"RPBE": 3.12, "r²SCAN+rVV10": 3.29}}, "free_atom": {"moment_muB": {"RPBE": 2.0, "r²SCAN+rVV10": 2.0}}, "run_times": ["r²SCAN+rVV10 relaxation of a bulk metal in the DFT code (1 atoms): 10 s on 8 vCPUs (AMD EPYC).", "r²SCAN+rVV10 relaxation of a clean slab (96 atoms): 678 s on 16 vCPUs (AMD EPYC).", "RPBE relaxation of a bulk metal in the DFT code (1 atoms): 7 s on 8 vCPUs (AMD EPYC).", "RPBE relaxation of a clean slab, 2 runs (96 atoms): 72 to 321 s each on 16 vCPUs (AMD EPYC).", "search for sites and paths on the learned potential PET-OMat-S v1.0.0 (97 atoms): 106 s on 8 vCPUs (AMD EPYC).", "RPBE single points that steer the search in the DFT code, 4 runs (97 atoms): 12 to 20 s each on one H100.", "search for sites and paths on the learned potential PET-OMat-S v1.0.0, corrected to the DFT points so far, 3 runs (97 atoms): 88 to 231 s each on 8 vCPUs (AMD EPYC, Intel Xeon).", "RPBE points that settle a minimum, and its search for lower states, in the DFT code, 2 runs (97 atoms): 34 to 51 s each on one H100.", "RPBE points that settle a saddle, and its search for lower states, in the DFT code, 2 runs (97 atoms): 43 to 80 s each on one H100.", "RPBE single point of a clean slab, with the search for lower states, in the DFT code (96 atoms): 370 s on 16 vCPUs (AMD EPYC).", "RPBE states of a free atom in the DFT code (1 atoms): 73 s on 8 vCPUs (AMD EPYC 9755).", "RPBE single points for the adatom's vibrations in the DFT code, 2 runs (97 atoms): 35 s each on one H100.", "r²SCAN+rVV10 single point of a clean slab, with the search for lower states, in the DFT code (96 atoms): 722 s on 16 vCPUs (AMD EPYC).", "r²SCAN+rVV10 states of a free atom in the DFT code (1 atoms): 141 s on 8 vCPUs (AMD EPYC).", "r²SCAN+rVV10 points that settle a minimum, and its search for lower states, in the DFT code (97 atoms): 51 s on one H100.", "r²SCAN+rVV10 points that settle a saddle, and its search for lower states, in the DFT code, 2 runs (97 atoms): 80 to 113 s each on one H100."]}